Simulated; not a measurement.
{"formula": "Cu6SnWS8", "space_group": "F-43m", "property": "point defect", "of": {"defect": "interstitial S"}, "method": {"name": "HSE06 supercell at one k-point, with the atoms held where r²SCAN left them after a search in PBEsol, and corrected for its size", "program": "VASP 6.6.1, with our DFT code for the band gap and the permittivities, and pydefect 0.10.1 for the correction", "known_error": "This sort of defect wasn't checked systematically, but donors' levels deeper than 0.1 eV were 0.3 eV from measured ones on average, and anion vacancies' 0.5 eV."}, "notes": ["Charges from 0 to −2 were calculated, in a supercell of 64 atoms whose images lie 10.8 Å apart. There, at one mean-value k-point, away from Γ, VASP relaxed nine defect structures with PBEsol, and then, with r²SCAN, the best at each charge that the defect held. A relaxation stops, often at its first step in the second functional, once it is predicted to gain under 4 meV more in the first or 8 meV in the second, and that gain is counted. One that runs out of steps may have up to 50 meV left. The size correction (after Kumagai and Oba) uses a static permittivity of 8.4.", "Each charge's spin was chosen in PBEsol, at a k-point that splits degenerate levels, so a higher one may be the true one. Only its likeliest places were calculated, so a lower one may have been missed. Only the nearest neighbours are listed, so longer bonds may be left out.", "The remaining notes are on the crystal's structure and ground state.", "r²SCAN puts Cu's and Ag's filled d levels too high, so such a compound's gap is typically 0.6 to 1.1 eV too narrow, and can close."], "caution": "The crystal's structure or ground state is in some doubt; see the notes after the results.", "values": {"host_band_gap_eV": 1.6, "stable_charges": [0, -1], "further_charges_may_be_stable": true, "transition_levels": [{"charges": "0/-1", "above_valence_band_eV": 1.46, "below_conduction_band_eV": 0.14}]}, "structure": {"cell": {"a": 10.808}, "sites": [["Cu", "24f", 0.2515, 0, 0], ["Sn", "4c", 0.25, 0.25, 0.25], ["W", "4a", 0, 0, 0], ["S", "16e", 0.3803, 0.3803, 0.3803], ["S", "16e", 0.8795, 0.8795, 0.8795]], "relaxed_in": "r²SCAN", "starting_structure": "a calculated one from the Materials Cloud three-dimensional crystals database, as copied in the data set Massive Atomic Diversity"}, "ground_state": {"method": "r²SCAN", "program": "our DFT code", "energy_above_hull_meV_per_atom": 0, "magnetic_order": "none"}, "notes_on_the_results": {"notes": ["VASP then ran HSE06 on two of the defect's structures and on the perfect cell, with the atoms held. Those are the states that were stable in r²SCAN or might become so, and the hybrid hasn't tested any other charge. The valence-band top is the perfect cell's highest level, moved by r²SCAN's step from its k-point to the true top, and the gap of 1.6 eV is HSE06's by our DFT code. These values leave out spin–orbit coupling, which narrows the ground state's gap by 0.03 eV.", "As the Fermi level rises through the gap, the defect's charge goes from 0 to −1. (0/−1) lies 1.46 eV above the valence-band top and 0.14 eV below the conduction-band bottom. No positive state was found to be stable in the gap.", "Counting from the valence-band top, the study from r²SCAN's energies, in the same gap, has no level in the gap.", "At a charge of −1, with one unpaired electron and 74% of the atoms' spin on one W, it has 1 S at 2.01 Å and 1 Cu at 2.23 Å, and one S atom has moved 0.9 Å away from it. At a charge of 0, it has 1 S at 2.00 Å and 1 Cu at 2.19 Å, and one S atom has moved 0.8 Å away from it.", "No run was made at a positive charge, since the search stops where PBEsol shows no level of the defect's own for more holes, so such a state isn't ruled out.", "The remaining notes are on the crystal's structure and ground state.", "Learned potentials relaxed some other structures of this formula and put them higher, and DFT didn't calculate them, so one may still be lower."]}, "run_times": {"this_property": ["Our DFT code, r²SCAN single point (16 atoms, 3×3×3 k-mesh): 11 s on 4 vCPUs (AMD EPYC).", "Our DFT code, HSE06 single point (16 atoms, 4×4×4 k-mesh): 38 s on 16 vCPUs (AMD EPYC).", "Our DFT code, r²SCAN single point with band energies (16 atoms, 4×4×4 k-mesh, bands at 4 k-points): 13 s on 4 vCPUs (AMD EPYC).", "Our DFT code, r²SCAN DFPT Γ-point phonons, permittivity and Born charges with their ground state (16 atoms, 5×5×5 k-mesh, further k-points of its own for the field's response): 98 s on 16 vCPUs (AMD EPYC).", "pydefect, finite-size charge corrections, 7 runs: 2 s each on 4 vCPUs (AMD EPYC), summing to 14 s.", "Its runs, timed or not, include those on the perfect crystal, and the semilocal search for the defect's structures."]}}